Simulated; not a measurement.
{"formula": "YPt2Al5", "space_group": "Immm", "property": "relaxed structure and formation energy", "method": {"name": "r²SCAN", "program": "dft", "known_error": "On alloys and other crystals with few anions or none in our tests, it missed measured formation enthalpies by 0.05 eV per atom and volumes by 1.5% on average. Its competing phases and elements may have used any of our builds. Put on one zero, their energies agreed within 0.13 meV per atom in nine of ten, but about one magnetic run in fifty ended in another state."}, "notes": ["A learned potential took the relaxation's first steps, and DFT finished it. No distortion of lower symmetry was looked for, except any that an order of spins or orbitals brings, so the crystal may be unstable against one.", "The values with spin–orbit coupling rest on a further run, with no atom moved. All the others leave it out.", "The hull is built from a list of measured and predicted phases of these elements, in the same method. Most of those were relaxed by a learned potential and then loosely by DFT, which in a few left the potential's cell as it was.", "In our tests the cohesive energies of 22 transition metals missed by 0.4 eV per atom on average, and a compound carries its elements' errors in proportion.", "The states at the Fermi level are averaged over about 0.1 eV.", "A label such as Al1 counts that element's sites, in the structure's order.", "The formation energy is relative to hcp Y (ferromagnetic in r²SCAN, unlike the real metal; the moments lower that metal by about 40 meV per Y atom), fcc Pt and fcc Al.", "Our list of phases has no other structure of this formula, so none was compared."], "structure": {"cell": {"a": 3.997, "b": 7.388, "c": 9.659}, "sites": [["Y", "2a", 0, 0, 0], ["Pt", "4j", 0.5, 0, 0.2493], ["Al", "2d", 0.5, 0, 0.5], ["Al", "8l", 0, 0.1879, 0.3486]], "relaxed_in": "r²SCAN", "before_relaxation": {"source": "a calculated one from the Alexandria database", "space_group": "Immm", "cell": {"a": 3.978, "b": 7.487, "c": 9.711}, "sites": [["Y", "2a", 0, 0, 0], ["Pt", "4j", 0.5, 0, 0.2481], ["Al", "2d", 0.5, 0, 0.5], ["Al", "8l", 0, 0.1893, 0.35]]}}, "values": {"formation_energy_eV_per_atom": -0.926, "energy_above_hull_meV_per_atom": 86, "cohesive_energy_eV_per_atom": 5.11, "band_gap_eV": 0.0, "states_at_fermi_level_per_eV_per_atom": 0.26, "unenhanced_sommerfeld_coefficient_mJ_per_K2_per_mol_of_atoms": 0.62, "density_g_per_cm3": 7.15, "volume_Å3_per_atom": 17.83, "magnetic_order": "none", "formation_energy_with_spin_orbit_eV_per_atom": -0.92, "band_gap_with_spin_orbit_eV": 0.0, "states_at_fermi_level_with_spin_orbit_per_eV_per_atom": 0.26, "dimensions_of_bonding": 3, "is_polar": false, "nearest_neighbours_Å": {"Pt–Al": 2.42, "Y–Pt": 3.13}, "neighbours": {"Y": "4 Pt at 3.13 Å and 14 Al (8 at 3.38, 4 at 3.64 and 2 at 3.69 Å)", "Pt": "7 Al (1 at 2.42, 2 at 2.49 and 4 at 2.62 Å) and 2 Y at 3.13 Å", "Al1": "2 Pt at 2.42 Å (180° apart), 8 Al at 2.84 Å and 2 Y at 3.69 Å", "Al2": "3 Pt (1 at 2.49 and 2 at 2.62 Å), 6 Al at 2.78 to 2.92 Å and 2 Y at 3.38 Å"}, "shortest_distances_of_other_pairs_Å": {"Y–Y": 4.0, "Pt–Pt": 4.0}, "lowest_mixture_of_other_formulas": [{"formula": "Y4Pt9Al24", "space_group": "P-1", "share_of_atoms": 0.925, "formation_energy_eV_per_atom": -0.993, "structure_is_by_analogy": true}, {"formula": "YPtAl", "space_group": "Pnma", "share_of_atoms": 0.075, "formation_energy_eV_per_atom": -1.241, "structure_is_from": "the Materials Project"}], "energy_above_that_mixture_meV_per_atom": 86}, "notes_on_the_results": {"notes": ["No lower state came from starting with parallel spins."]}, "run_times": {"relaxation_and_ground_state": ["The learned potential PET-MAD, first guess at the structure, which DFT may not use (8 atoms): 13 s on 4 vCPUs (AMD EPYC).", "r²SCAN single point, 5 runs (8 atoms): from 5 s (72 k-points, spin-polarised) to 14 s (640 k-points) on 4 vCPUs, summing to 49 s.", "r²SCAN relaxation, 2 runs (8 atoms): 6 s (288 k-points, 5 steps) and 11 s (640 k-points, 4 steps) on 16 vCPUs (AMD EPYC).", "r²SCAN single point with band energies (8 atoms, 320 k-points, bands at 286 k-points): 6 s on 16 vCPUs (AMD EPYC).", "r²SCAN single point with density of states (8 atoms, 135 k-points, 1,080-point k-mesh for the density of states): 17 s on 4 vCPUs (Intel Xeon).", "r²SCAN+SOC single point with density of states (8 atoms, 135 k-points, 1,080-point k-mesh for the density of states): 15 s on 16 vCPUs (AMD EPYC).", "Together these used 15 vCPU-minutes."]}}